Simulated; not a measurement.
{"formula": "MoPd3Pt3", "space_group": "P6_3/m", "property": "electric field gradients and quadrupole couplings", "method": {"name": "r²SCAN", "program": "our DFT code", "known_error": "These runs use's own PAW data, which differ from the ground state's."}, "notes": ["The gradients are for atoms at rest. Vzz is the tensor's principal value of largest size. A coupling is the size of eQVzz/h, for the isotope's tabulated quadrupole moment Q (Stone, IAEA, INDC(NDS)-0833, 2021).", "Spin–orbit coupling is left out, which can move the gradients at and beside Pt. In our tests it moved some heavy elements' by next to nothing, and Bi's in Bi₂Se₃ by over half.", "We haven't compared a gradient at Pt with measurement, so the known error doesn't cover it."], "caution": "Some of these results are doubtful; see the notes after them.", "values": {"sites": {"Mo": {"Vzz_1e21_V_per_m2": -2.41, "asymmetry": 0.0, "isotope": "95Mo", "quadrupole_coupling_size_MHz": 1.28, "highest_NQR_line_MHz": 0.385}, "Pd": {"Vzz_1e21_V_per_m2": 3.96, "asymmetry": 0.4, "isotope": "105Pd", "quadrupole_coupling_size_MHz": 63.3, "highest_NQR_line_MHz": 18.4}, "Pt": {"Vzz_1e21_V_per_m2": -3.65, "asymmetry": 0.45, "Vzz_axis": "at right angles to c (towards a neighbouring Pd)"}}}, "structure": {"cell": {"a": 7.348, "c": 4.504}, "sites": [["Mo", "2c", "1/3", "2/3", 0.25], ["Pd", "6h", 0.0563, 0.2437, 0.25], ["Pt", "6h", 0.4784, 0.3827, 0.25]], "relaxed_in": "r²SCAN", "starting_structure": "a calculated one from the Open Quantum Materials Database"}, "ground_state": {"method": "r²SCAN", "program": "our DFT code", "energy_above_hull_meV_per_atom": 0, "magnetic_order": "none"}, "notes_on_the_results": {"notes": ["By Löwdin's projections in our DFT code, Pt's d orbitals hold 8.92 electrons, and dxy + dx²−y² − (dxz + dyz)/2 − dz² is −0.10, with z along the axis of Vzz. These counts move charge from anions to cations, so they compare only between sites with like neighbours, and to about 0.03 electron. A positive imbalance makes Vzz more positive, but uneven p orbitals, which aren't counted, often outweigh it.", "The gradient at Pd and Pt is what is left of large parts that cancel. In our repeats of gradients over 0.3 × 10²¹ V/m² that passed our other checks, our DFT code's and VASP's sizes differed by over a quarter at 3 of 36 sites of Pd.", "At Mo and Pd, a coarser mesh of k-points may change the gradient by up to a quarter, or by 0.04 × 10²¹ V/m² where it is small."]}, "run_times": {"this_property": ["Our DFT code, r²SCAN single point with electric field gradients (14 atoms, 1,050 k-points): 38 s on 4 vCPUs (Intel Xeon).", "Our DFT code, r²SCAN single point with electric field gradients on a coarser k-mesh as a check (14 atoms, 539 k-points): 50 s on 4 vCPUs (Intel Xeon).", "Our DFT code, r²SCAN single point (14 atoms, 539 k-points): 14 s on 16 vCPUs (AMD EPYC).", "Together these used 9.6 vCPU-minutes."]}}